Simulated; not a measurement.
{"formula": "FeP4", "space_group": "P2_1/c", "property": "relaxed structure and ground state", "method": {"name": "revPBE", "program": "dft", "in_general": "The crystal is relaxed with density functional theory in a plane-wave PAW code, using revPBE, a GGA functional, with spin. DFT starts from a learned potential's guess (PET-MAD or PET-OMat) where that lies near the starting structure, and from the starting structure too where the guess goes far. A few collinear magnetic orders are tried wherever a moment survives, and the relaxation keeps the starting symmetry unless such an order lowers it. All this is at 0 K, for perfectly ordered crystals, without zero-point energy, spin–orbit coupling, a Hubbard U or long-range dispersion forces."}, "structure": {"cell": {"a": 4.643, "b": 13.757, "c": 7.056, "beta": 101.48}, "sites": [["Fe", "2a", 0, 0, 0], ["Fe", "4e", 0.1417, 0.1699, 0.3821], ["P", "4e", 0.0714, 0.7252, 0.8639], ["P", "4e", 0.195, 0.554, 0.2505], ["P", "4e", 0.2636, 0.6128, 0.6943], ["P", "4e", 0.344, 0.107, 0.1476], ["P", "4e", 0.3683, 0.056, 0.5706], ["P", "4e", 0.4922, 0.2196, 0.9698]], "relaxed_in": "revPBE", "starting_structure": "a calculated one from the Materials Project", "before_relaxation": {"space_group": "P2_1/c", "cell": {"a": 4.608, "b": 13.618, "c": 6.985, "beta": 101.53}, "sites": [["Fe", "2a", 0, 0, 0], ["Fe", "4e", 0.1422, 0.1695, 0.3813], ["P", "4e", 0.0733, 0.7249, 0.8643], ["P", "4e", 0.1967, 0.5535, 0.2505], ["P", "4e", 0.264, 0.613, 0.6954], ["P", "4e", 0.3458, 0.1073, 0.1465], ["P", "4e", 0.3687, 0.0559, 0.5707], ["P", "4e", 0.4926, 0.2193, 0.9687]]}}, "values": {"volume_Å3_per_atom": 14.72, "density_g_per_cm3": 4.05, "formation_energy_eV_per_atom": -0.347, "band_gap_eV": 0.88, "least_direct_gap_eV": 0.92, "magnetic_order": "none"}, "notes_on_the_results": {"notes": ["Relaxed FeP₄: space group P2_1/c, 30 atoms in the primitive cell, 14.72 Å³ per atom, 4.05 g/cm³", "Neighbours: Fe1 and Fe2 have 6 P at 2.19 to 2.34 Å [FeP₆ octahedron, angles 77 to 103°]. P1, P2 and P4 have 2 P at 2.19 to 2.26 Å and 2 Fe at 2.23 to 2.34 Å. P3, P5 and P6 have 3 P at 2.19 to 2.31 Å and 1 Fe at 2.19 to 2.26 Å. The shortest Fe–Fe distance is 3.53 Å.", "Formation energy: −0.347 eV per atom, from ferromagnetic bcc Fe (space group Im-3m) and black P (space group Cmce; measured enthalpies usually start from red P or else from white P, which lies higher).", "Magnetism: no moments survive from a start with parallel spins.", "Band gap (revPBE): 0.88 eV, indirect, from a point near k = (0.18, 0, −0.4) to a point near k = (0.19, 0, −0.24). At their nearest, the two edges' k-points lie 0.15 Å⁻¹ apart. The least direct gap is 0.92 eV, at a point near k = (0.24, 0, −0.33). Here k is in the reciprocal axes of the conventional cell."]}, "run_times": {"this_calculation": ["The learned potential PET-OMat, first guess at the structure, which DFT may not use (30 atoms): 12 s on 4 vCPUs (AMD EPYC).", "revPBE single point (30 atoms, 20 k-points, spin-polarised): 30 s on 4 vCPUs (AMD EPYC).", "revPBE single point, 2 runs (30 atoms): 22 s (96 k-points) and 25 s (108 k-points) on 16 vCPUs.", "revPBE relaxation (30 atoms, 56 k-points, 7 steps): 42 s on 16 vCPUs (Intel Xeon).", "revPBE single point with band energies, 3 runs (30 atoms, 56 k-points): from 6 s (bands at 10 k-points) to 42 s (bands at 124 k-points) on 16 vCPUs, summing to 66 s.", "Together these used 44 vCPU-minutes."]}}